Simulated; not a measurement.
{"formula": "CaGe2VO7", "space_group": "C2", "property": "surface energy and band edges", "of": {"face": "(0 1 0)", "terminations": ["Ca, with 2 O at 0.43 Å beneath it as cut", "V, with 2 O at 0.19 Å beneath it as cut"]}, "method": {"name": "r²SCAN+U (U = 1 eV on V) on a slab", "program": "dft"}, "notes": ["The cut breaks 12.6 Ca–O (2.28 to 2.83 Å) and 6.3 V–O (1.96 Å) bonds per nm², for the two new faces together.", "The slab's two sides differ, so its energy and stress are their means, and any pair of numbers is in the order of the terminations.", "With a U, the d or f electrons at a face may have several states, and no other was sought.", "The slab is bare and stoichiometric. A learned potential (PET-OMat) chose its cut.", "The remaining notes are on the crystal's structure and ground state.", "r²SCAN+U can choose the wrong magnetic order, or give one to a crystal that really has none.", "A U can give moments to a compound with one d electron that really has none, as it does the metal SrVO₃, and VO₂, whose ions really pair."], "caution": "Some of these results are doubtful; see the notes after them.", "structure": {"cell": {"a": 6.785, "b": 8.43, "c": 4.732, "beta": 99.27}, "sites": [["Ca", "2a", 0, 0, 0], ["Ge", "4c", 0.2238, 0.274, 0.4265], ["V", "2a", 0, 0.5997, 0], ["O", "2b", 0, 0.1833, 0.5], ["O", "4c", 0.1105, 0.7839, 0.257], ["O", "4c", 0.177, 0.4488, 0.2334], ["O", "4c", 0.2104, 0.6221, 0.7995]], "relaxed_in": "r²SCAN+U (U = 1 eV on V)", "starting_structure": "a calculated one from the Alexandria database", "slab": {"atoms": 55, "thickness_A": 21.1, "surface_cell": {"a": 4.73, "b": 6.78, "gamma": 80.7}}}, "values": {"mean_surface_energy_J_per_m2": null, "ionisation_energy_eV": null, "electron_affinity_eV": null}, "ground_state": {"method": "r²SCAN+U", "program": "dft", "energy_above_hull_meV_per_atom": 63, "magnetic_order": "ferromagnetic"}, "notes_on_the_results": {"notes": ["As cut, the slab has an electric field inside, from a polar cut or from charge that passes between its sides, and it wasn't relaxed. Another termination of this face needn't have one. Such a field tilts a slab's levels, and makes its energy depend on its thickness. So its figures are unreliable, and none is given as a value."], "on_the_method": {"known_error": "None applies, since it gives no value."}}, "run_times": {"this_property": ["The learned potential PET-OMat, first guess at the structure, which DFT may not use (11 atoms): 10 s on 4 vCPUs (AMD EPYC).", "The learned potential PET-OMat, screening and relaxations of candidate slabs, 5 runs (at most 96 atoms): from 1.8 min (1 face) to 12 min (13 faces) on 16 vCPUs, summing to 21 min.", "r²SCAN+U single point, 29 runs (spin-polarised): from 16 s (22 atoms, 45 k-points) to 35 min (110 atoms, 50 k-points, cell with vacuum) on 16 vCPUs, summing to 2.5 h.", "r²SCAN+U single point, 4 runs (11 atoms, spin-polarised): from 21 s (90 k-points) to 41 s (96 k-points) on 4 vCPUs, summing to 1.9 min.", "r²SCAN+U single point (55 atoms, 80 k-points, spin-polarised, cell with vacuum): 25 min on 32 vCPUs (Intel Xeon).", "r²SCAN+U relaxation in a fixed cell, 7 runs (spin-polarised): from 21 s (22 atoms, 45 k-points, 6 steps) to 6.0 min (44 atoms, 30 k-points, cell with vacuum, 6 steps) on 16 vCPUs, summing to 14 min.", "r²SCAN+U single point with band energies (55 atoms, 16 k-points, bands at 38 k-points, spin-polarised, cell with vacuum): 2.3 min on 16 vCPUs (AMD EPYC).", "r²SCAN+U single point with band energies (11 atoms, 54 k-points, bands at 1 k-point, spin-polarised): 15 s on 4 vCPUs (AMD EPYC).", "HSE06 single point with band energies (11 atoms, 54 k-points, bands at 6 k-points, spin-polarised): 32 s on 16 vCPUs (AMD EPYC).", "HSE06 single point (33 atoms, 9 k-points, spin-polarised, cell with vacuum): 9.7 min on 16 vCPUs (AMD EPYC).", "Together these used 67 vCPU-hours.", "These runs were for 8 cuts of its faces together."]}}